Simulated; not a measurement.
{"formula": "BaAl2Si2O8", "space_group": "P-3", "property": "surface energy and band edges", "of": {"face": "(1 0 -1 0)", "termination": "half a plane of BaO2, with AlSiO at 1.53 Å beneath it as cut"}, "method": {"name": "r²SCAN on a slab, with HSE06 for the band edges that are marked so", "program": "dft", "known_error": "In our tests on ten faces, ionisation energies were on average 0.4 eV off in HSE06 and 0.8 in r²SCAN, and up to 1.1 and 1.7 too low (MgO), and seven faces' affinities 0.3 and 0.4 eV off on average, and up to 0.9 and 1.2; the surface energy is untested."}, "notes": ["The cut parts groups that share a corner in the crystal, and leaves the bridging O on only one of them. Such a face may bond again in a way that wasn't found, and lie much lower.", "The band edges are the crystal's own, and leave out the face's states in the gap.", "The cut leaves half of one plane on each side, and a face that ends in a whole plane can have very different values.", "The cut breaks 4.8 Ba–O (2.81 Å), 2.4 Al–O (1.76 Å) and 2.4 Si–O (1.63 Å) bonds per nm², for the two new faces together.", "The slab is bare and stoichiometric. A learned potential (PET-OMat) chose its cut and starting positions, from which r²SCAN relaxed it, with its middle held. A reconstruction may have been missed.", "The remaining notes are on the crystal's structure and ground state.", "The gap in r²SCAN is typically 20 to 30% too narrow, by our tests."], "caution": "Some of these results are doubtful; see the notes after them.", "structure": {"cell": {"a": 5.297, "c": 7.826}, "sites": [["Ba", "1a", 0, 0, 0], ["Al", "2d", "1/3", "2/3", 0.2953], ["Si", "2d", "1/3", "2/3", 0.7157], ["O", "2d", "1/3", "2/3", 0.5129], ["O", "6g", 0.0112, 0.4381, 0.7923]], "relaxed_in": "r²SCAN", "starting_structure": "a calculated one from the Materials Project", "slab": {"atoms": 130, "thickness_A": 22.9, "surface_cell": {"a": 5.3, "b": 15.65, "gamma": 90.0}}}, "values": {"surface_energy_J_per_m2": 1.5, "ionisation_energy_eV": 8.0, "electron_affinity_eV": 2.42, "ionisation_energy_hse06_eV": 8.85, "electron_affinity_hse06_eV": 2.13, "gap_at_face_eV": 2.26, "filled_surface_states_above_valence_top_eV": 2.8, "empty_surface_states_below_conduction_bottom_eV": 0.52, "tensile_surface_stress_averaged_over_directions_N_per_m": 0.7, "outer_atoms_move_out_from_slab_middle_A": {"O": {"least": -0.04, "greatest": 0.11}, "Ba": 0.14}}, "ground_state": {"method": "r²SCAN", "program": "dft", "energy_above_hull_meV_per_atom": 0, "magnetic_order": "none"}, "notes_on_the_results": {"notes": ["The face's states suggest that broken Si–O bonds are left dangling, and a face that rebonds can have a far lower energy and other band edges.", "The surface stress isn't converged with thickness: a thinner slab gives 1.0 N/m.", "Another cut of this face gives 1.3 J/m²."]}, "run_times": {"this_property": ["The learned potential PET-OMat, first guess at the structure, which DFT may not use (13 atoms): 6 s on 4 vCPUs (AMD EPYC).", "The learned potential PET-OMat, screening and relaxations of candidate slabs, 3 runs (at most 128 atoms): from 2.0 min (1 face) to 13 min (13 faces) on 16 vCPUs (AMD EPYC), summing to 20 min.", "r²SCAN relaxation in a fixed cell (52 atoms, 8 k-points, cell with vacuum, 7 steps): 4 s on one H100 GPU.", "r²SCAN relaxation in a fixed cell, 7 runs (cell with vacuum): from 34 s (65 atoms, 8 k-points, 7 steps) to 3.4 min (130 atoms, 8 k-points, 8 steps) on 16 vCPUs (AMD EPYC), summing to 9.1 min.", "r²SCAN single point, 13 runs: from 11 s (39 atoms, 6 k-points, cell with vacuum) to 87 s (130 atoms, 8 k-points, cell with vacuum) on 16 vCPUs, summing to 7.5 min.", "r²SCAN single point (26 atoms, 48 k-points): 3 s on one H100 GPU.", "r²SCAN single point, 2 runs: 13 s (13 atoms, 84 k-points) and 30 s (26 atoms, 48 k-points) on 4 vCPUs.", "r²SCAN single point with band energies, 4 runs (cell with vacuum): from 71 s (65 atoms, 12 k-points, bands at 22 k-points) to 3.5 min (130 atoms, 8 k-points, bands at 22 k-points) on 16 vCPUs (AMD EPYC), summing to 8.6 min.", "r²SCAN single point with band energies, 2 runs (13 atoms, bands at 1 k-point): 8 s (48 k-points) and 9 s (24 k-points) on 4 vCPUs (AMD EPYC).", "HSE06 single point (13 atoms, 24 k-points): 4 s on 16 vCPUs (AMD EPYC).", "HSE06 single point, 4 runs (cell with vacuum): from 9.9 min (39 atoms, 6 k-points) to 36 min (78 atoms, 4 k-points) on 16 vCPUs (AMD EPYC), summing to 72 min.", "Together these used 32 vCPU-hours and 7 s of an H100.", "These runs were for 4 cuts of its faces together."]}}